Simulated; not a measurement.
{"formula": "MoSeS", "space_group": "R3m", "property": "point defect", "of": {"defect": "Mo vacancy"}, "method": {"name": "HSE06 supercell at one k-point, with the atoms held where r²SCAN+rVV10 left them after a search in PBEsol, and corrected for its size", "program": "VASP 6.6.1, with our DFT code for the band gap and the permittivities, and pydefect 0.10.1 for the correction", "known_error": "This sort of defect wasn't checked systematically, but donors' levels deeper than 0.1 eV were 0.3 eV from measured ones on average, and anion vacancies' 0.5 eV."}, "notes": ["Charges from +2 to −4 were calculated, in a supercell of 48 atoms whose images lie 9.8 Å apart. There, at one mean-value k-point, away from Γ, VASP relaxed 49 defect structures with PBEsol, and then, with r²SCAN+rVV10, the best at each charge that the defect held. A relaxation stops, often at its first step in the second functional, once it is predicted to gain under 4 meV more in the first or 8 meV in the second, and that gain is counted. One that runs out of steps may have up to 50 meV left. The size correction (after Kumagai and Oba) uses a static permittivity of 6.6 to 16.0 by axis.", "VASP then ran HSE06 on six of the defect's structures and on the perfect cell, with the atoms held. Those are the states that were stable in r²SCAN or might become so, and the hybrid hasn't tested any other charge. The valence-band top is the perfect cell's highest level, moved by r²SCAN's step from its k-point to the true top, and the gap of 1.4 eV is HSE06's by our DFT code."], "caution": "Some of these results are doubtful; see the notes after them.", "values": {"host_band_gap_eV": 1.38, "further_charges_may_be_stable": true}, "structure": {"cell": {"a": 3.241, "c": 19.07}, "sites": [["Mo", "3a", 0, 0, 0], ["Se", "3a", 0, 0, 0.2447], ["S", "3a", 0, 0, 0.4131]], "relaxed_in": "r²SCAN+rVV10", "starting_structure": "a calculated one from the Open Quantum Materials Database"}, "ground_state": {"method": "r²SCAN+rVV10", "program": "our DFT code", "energy_above_hull_meV_per_atom": 7, "magnetic_order": "none"}, "notes_on_the_results": {"notes": ["As the Fermi level rises through the gap, the defect's charge goes from 0 to −1, then −2, then −3. (0/−1) lies 0.35 eV above the valence-band top and 1.03 eV below the conduction-band bottom. (−1/−2) lies 0.78 eV above the valence-band top and 0.59 eV below the conduction-band bottom. (−2/−3) lies 1.08 eV above the valence-band top and 0.29 eV below the conduction-band bottom. No positive state was found to be stable in the gap (though the crossing (+1/0) lies only 0.07 eV inside the valence band).", "Counting from the valence-band top, the study from r²SCAN+rVV10's energies, in the same gap, has (0/−1) at 0.35 eV; (−1/−2) at 0.76 eV; (−2/−3) at 1.15 eV.", "At a charge of −3, with one unpaired electron and 81% of the atoms' spin on six Mo and two Se, its 3 nearest S (at first 2.41 Å away) move about 0.1 Å outwards, and its 3 nearest Se (at first 2.52 Å away) move by up to 0.1 Å outwards and 0.2 Å inwards. At a charge of −2, its 3 nearest S (at first 2.41 Å away) move by up to 0.2 Å outwards, and its 3 nearest Se (at first 2.52 Å away) move by up to 0.1 Å outwards and 0.3 Å inwards. At a charge of −1, with one unpaired electron and 67% of the atoms' spin on four Mo, its 3 nearest S (at first 2.41 Å away) move by up to 0.2 Å outwards, and its 3 nearest Se (at first 2.52 Å away) move by up to 0.1 Å outwards and 0.2 Å inwards. At a charge of 0, its 3 nearest S (at first 2.41 Å away) move by up to 0.3 Å outwards and 0.1 Å inwards, and its 3 nearest Se (at first 2.52 Å away) move by up to 0.1 Å outwards and 0.2 Å inwards.", "At a charge of −2 or above, the vacancy's holes can bond the anions around it in many ways. So further starting structures brought those anions together, or moved one towards the empty site. The most promising new structures, if any, were also relaxed in r²SCAN+rVV10, and count where it finds them clearly lower. A still lower one isn't ruled out. That near the conduction-band bottom, and at so high a charge, (−2/−3) may not lie in the gap at all, given the error of the correction for the cell's size. Not every starting structure settled in the search for a distortion that traps a hole at a charge of −4, so a lower state at a charge of −3 may have been missed.", "The closed shell at a charge of −4 didn't come out stable, but may be, since in r²SCAN the size correction and the valence-band top's move to HSE06's come to over two thirds of its level's height.", "The remaining notes are on the crystal's structure and ground state.", "At its size, the gap in r²SCAN+rVV10 is typically 20 to 40% too narrow, by our tests, and can be under half the real one."]}, "run_times": {"this_property": ["Our DFT code, r²SCAN single point, 2 runs (3 atoms): 3 s (196 k-points) and 4 s (722 k-points) on 4 vCPUs (AMD EPYC).", "Our DFT code, r²SCAN single point with band energies, 3 runs (3 atoms): from 4 s (196 k-points, bands at 37 k-points) to 6 s (432 k-points, bands at 4 k-points) on 4 vCPUs (AMD EPYC), summing to 16 s.", "Our DFT code, HSE06 single point with band energies (3 atoms, 432 k-points, bands at 3 k-points): 39 s on 16 vCPUs (AMD EPYC).", "Our DFT code, r²SCAN DFPT Γ-point phonons, permittivity and Born charges with their ground state (3 atoms, 338 k-points, further k-points of its own for the field's response): 28 s on 4 vCPUs (AMD EPYC).", "pydefect, finite-size charge corrections, 59 runs: 2 to 4 s each on 4 vCPUs, summing to 2.6 min.", "Its runs, timed or not, include those on the perfect crystal, and the semilocal search for the defect's structures."]}}